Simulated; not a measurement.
{"formula": "Zn2SeS", "space_group": "P-4m2", "property": "point defect", "of": {"defect": "interstitial S"}, "method": {"name": "r²SCAN supercell at one k-point, searched from several starting structures in PBEsol, corrected for its size, and set against HSE06's band edges", "program": "VASP 6.6.1, with our DFT code for the band edges and the permittivity, and pydefect 0.10.1 for the correction", "known_error": "This sort of defect wasn't checked systematically, but donors' levels deeper than 0.1 eV were 0.4 eV from measured ones on average, and anion vacancies' 0.6 eV; formation energies were 0.5 eV off for Schottky and Frenkel pairs, nearly all in halides, and a like calculation of neutral oxygen vacancies was 0.8 eV off."}, "notes": ["The remaining notes are on the crystal's structure and ground state.", "The gap in r²SCAN is typically 20 to 30% too narrow, by our tests."], "caution": "Some of these results are doubtful; see the notes after them.", "structure": {"cell": {"a": 3.909, "c": 5.527}, "sites": [["Zn", "2g", 0, 0.5, 0.2629], ["Se", "1a", 0, 0, 0], ["S", "1c", 0.5, 0.5, 0.5]], "relaxed_in": "r²SCAN", "starting_structure": "a calculated one from the Materials Project"}, "values": {"host_band_gap_eV": 2.76, "stable_charges": [1, 0, -2], "transition_levels": [{"charges": "+1/0", "above_valence_band_eV": 0.53, "below_conduction_band_eV": 2.23}, {"charges": "0/-2", "above_valence_band_eV": 2.68, "below_conduction_band_eV": 0.07}], "formation_energy_with_fermi_level_at_valence_band_top_eV": {"+2": 1.81, "+1": 1.66, "0": 2.18, "-1": 5.42, "-2": 7.55}, "formation_energy_with_fermi_level_in_mid_gap_eV": 2.18, "growth_for_these_energies": {"favours_the_defect": "most", "chemical_potentials_from_elements_at_0_K_eV": {"S": -0.26}, "in_equilibrium_with": ["the phases into which the crystal would decompose, in its place", "elemental Se", "solid ZnS from the Materials Project", "solid ZnSe from the Materials Project"]}, "opposite_growth": {"chemical_potentials_from_elements_at_0_K_eV": {"S": -1.96}, "in_equilibrium_with": ["the phases into which the crystal would decompose, in its place", "elemental Zn", "solid ZnS from the Materials Project"], "adds_to_formation_energy_eV": 1.7}, "unpaired_electrons": {"+1": 1, "0": 0, "-2": 0}, "capture_of_a_carrier": {"charge_before": 1, "captures": "electron", "zero_phonon_line_eV": 2.23, "relaxation_energy_eV": 0.39, "mean_phonon_energy_meV": 32, "huang_rhys_factor": null, "classical_barrier_to_nonradiative_capture_eV": 2.19, "emission_peak_if_radiative_eV": 1.84, "emission_width_at_300_K_eV": 0.35}}, "ground_state": {"method": "r²SCAN", "program": "our DFT code", "energy_above_hull_meV_per_atom": 10, "magnetic_order": "none"}, "notes_on_the_results": {"notes": ["Charges from +2 to −2 were calculated, in a supercell of 48 atoms whose images lie 10.3 Å apart. There, at one mean-value k-point, away from Γ, VASP relaxed 16 defect structures with PBEsol, and then, with r²SCAN, the best at each charge that the defect held. A relaxation stops, often at its first step in the second functional, once it is predicted to gain under 4 meV more in the first or 8 meV in the second, and that gain is counted. One that runs out of steps may have up to 50 meV left. The size correction (after Kumagai and Oba) uses a static permittivity of 9.0.", "Aligned by the mean electrostatic potential, HSE06's valence-band top lies 0.38 eV below r²SCAN's, and its conduction-band bottom 0.21 eV above r²SCAN's, whose gap is 2.16 eV with the supercell's settings. Unless it is said below, a deep level stays put while those edges move, so its depth changes by that edge's shift.", "The level (0/−2) takes more than one electron at once (negative U), and there the charge −1 lies 0.55 eV higher.", "At a charge of −2, it has 4 Zn at 2.25 Å. At a charge of 0, it has 1 S at 2.02 Å and 2 Zn at 2.28 to 2.32 Å, and one S atom has moved 1.1 Å away from it. At a charge of +1, with one unpaired electron and 60% of the atoms' spin on two S, it has 1 S at 1.96 Å and 2 Zn at 2.36 Å, and one S atom has moved 1.0 Å away from it.", "At a charge of +2 it or the atoms near it can rearrange, but the best such structure that was found misses being stable by 0.15 eV where it comes nearest: it has 2 Se at 2.25 Å and 1 Zn at 2.28 Å, and one Zn atom has moved 1.1 Å away from it.", "These energies put the crystal 10 meV per atom above its competing phases of other formulas, which is within the functional's error, so it is taken as level with them, which narrows the chemical potentials' range or fixes them. From its element at 0 K, whatever else that would form, it costs 0.26 eV less.", "At a charge of +1 the defect can capture an electron from the conduction-band bottom, which frees 2.23 eV. The atoms then move, by 5.4 amu^½ Å in mass-weighted distance, and give 0.39 eV to phonons, so the emission peaks at 1.84 eV. Of that relaxation, 0.11 eV is the correction for the cell's size, mostly for the ions' polarisation beyond it. The motion and its forces are only those within the cell. By the forces that set off that motion, the phonons' mean energy is 32 meV, and so the Huang–Rhys factor is 12. That makes the band 0.26 eV wide at half its height in the cold, and 0.35 eV at 300 K. The two states' parabolas cross 2.2 eV up, which is the classical barrier to capture without light. Any error in HSE06's gap passes into these energies. Stiff modes rule the phonons' mean energy, and far softer ones the atoms' motion, so that Huang–Rhys factor can't be trusted. In our tests in GaN, this method's emission peaks were 0.15 to 0.9 eV too low.", "That near the conduction-band bottom, and at so high a charge, (0/−2) may not lie in the gap at all, given the error of the correction for the cell's size.", "The level (0/−2) lies inside r²SCAN's own conduction band, and would leave the gap if it moved with that edge to HSE06's. Each charge's spin was chosen at a k-point that splits degenerate levels, and in PBEsol unless another came close there, so a higher one may be the true one. Only its likeliest places were calculated, so a lower one may have been missed. Only the nearest neighbours are listed, so longer bonds may be left out. HSE06 often makes so wide a gap too narrow, by a few tenths of an eV or, in the widest, by over 2 eV, so levels may lie further from one edge or both than is given, and one just inside the true gap may be missed. The edges' error also passes into the formation energies of charged states, and of those with a shallow or localised carrier."]}, "run_times": {"this_property": ["Our DFT code, r²SCAN single point (4 atoms, 96 k-points): 10 s on 4 vCPUs (AMD EPYC 7R43).", "Our DFT code, HSE06 single point (4 atoms, 108 k-points): 9 s on 16 vCPUs (Intel Xeon).", "Our DFT code, r²SCAN single point with band energies (4 atoms, 216 k-points, bands at 4 k-points): 4 s on 4 vCPUs (AMD EPYC 9R45).", "Our DFT code, r²SCAN DFPT Γ-point phonons, permittivity and Born charges with their ground state (4 atoms, 245 k-points, further k-points of its own for the field's response): 20 s on 4 vCPUs (AMD EPYC 9R45).", "pydefect, finite-size charge corrections, 21 runs: 2 to 3 s each on 4 vCPUs, summing to 47 s.", "Its runs, timed or not, include those on the perfect crystal, and any on an element, but not those behind its hull of competing phases."]}}